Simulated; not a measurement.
{"formula": "YPtAl", "space_group": "Pnma", "property": "surface energy and work function", "of": {"face": "(1 0 1)", "termination": "YPt, with Y at 0.26 Å beneath it as cut"}, "method": {"name": "r²SCAN on a slab", "program": "dft", "known_error": "In our r²SCAN tests, work functions were 0.2 eV too low on average and up to 0.7 (37 faces of 16 crystals), and five elements' mean surface energies within 21% of measurement; compounds' are untested."}, "notes": ["The surface stress is rough: in our test on one face of a metal, it went from 0.8 to 1.9 N/m with the mesh and the thickness.", "The cut breaks 13.1 Y–Al (3.25 to 3.29 Å), 13.1 Y–Pt (2.86 to 3.09 Å), 13.1 Y–Y (3.60 to 3.61 Å) and 4.4 Pt–Al (2.62 Å) bonds per nm², for the two new faces together.", "The slab is bare and stoichiometric. A learned potential (PET-OMat) chose its cut and starting positions, from which r²SCAN relaxed it. A reconstruction may have been missed, and no other thickness was tried.", "The values leave out spin–orbit coupling."], "caution": "The crystal's structure or ground state is in some doubt; see the notes after the results.", "structure": {"cell": {"a": 6.915, "b": 4.419, "c": 7.701}, "sites": [["Y", "4c", 0.0266, 0.25, 0.1828], ["Pt", "4c", 0.2756, 0.25, 0.8855], ["Al", "4c", 0.1466, 0.25, 0.5653]], "relaxed_in": "r²SCAN", "starting_structure": "a calculated one from the Materials Project", "slab": {"atoms": 24, "thickness_A": 10.3, "surface_cell": {"a": 4.42, "b": 10.35, "gamma": 90.0}}}, "values": {"surface_energy_J_per_m2": 1.31, "work_function_eV": 3.09, "tensile_surface_stress_averaged_over_directions_N_per_m": 2.0, "outer_atoms_move_out_from_slab_middle_A": {"Pt": -0.28, "Y": -0.07}}, "ground_state": {"method": "r²SCAN", "program": "dft", "energy_above_hull_meV_per_atom": 0, "magnetic_order": "none"}, "notes_on_the_results": {"notes": ["The remaining notes are on the crystal's structure and ground state.", "Learned potentials relaxed some other structures of this formula and put them higher, and DFT didn't calculate them, so one may still be lower."]}, "run_times": {"this_property": ["The learned potential PET-OMat, first guess at the structure, which DFT may not use (12 atoms): 12 s on 4 vCPUs (AMD EPYC).", "The learned potential PET-OMat, screening and relaxations of candidate slabs, 3 runs (at most 112 atoms): from 37 s (1 face) to 4.0 min (13 faces) on 16 vCPUs, summing to 5.5 min.", "r²SCAN relaxation in a fixed cell, 3 runs (24 atoms, cell with vacuum): from 19 s (45 k-points, 4 steps) to 36 s (54 k-points, 5 steps) on 16 vCPUs (AMD EPYC), summing to 81 s.", "r²SCAN single point, 6 runs: from 16 s (12 atoms, 1,040 k-points) to 45 s (24 atoms, 104 k-points, cell with vacuum) on 16 vCPUs (AMD EPYC), summing to 2.6 min.", "Together these used 2.5 vCPU-hours.", "These runs were for 3 cuts of its faces together."]}}